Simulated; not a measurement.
{"formula": "Y3Al5", "space_group": "Pnma", "property": "relaxed structure and formation energy", "method": {"name": "r²SCAN", "program": "dft", "known_error": "On alloys and other crystals with few anions or none in our tests, it missed measured formation enthalpies by 0.05 eV per atom and volumes by 1.5% on average. Its competing phases and elements may have used any of our builds. Put on one zero, their energies agreed within 0.13 meV per atom in nine of ten, but about one magnetic run in fifty ended in another state."}, "notes": ["A learned potential took the relaxation's first steps, and DFT finished it. No distortion of lower symmetry was looked for, except any that an order of spins or orbitals brings, so the crystal may be unstable against one.", "The hull is built from a list of measured and predicted phases of these elements, in the same method. Most of those were relaxed by a learned potential and then loosely by DFT, which in a few left the potential's cell as it was.", "In our tests the cohesive energies of 22 transition metals missed by 0.4 eV per atom on average, and a compound carries its elements' errors in proportion.", "The states at the Fermi level are averaged over about 0.1 eV.", "A label such as Y1 counts that element's sites, in the structure's order.", "The formation energy is relative to hcp Y (ferromagnetic in r²SCAN, unlike the real metal; the moments lower that metal by about 40 meV per Y atom) and fcc Al."], "values": {"formation_energy_eV_per_atom": -0.507, "energy_above_hull_meV_per_atom": 48, "cohesive_energy_eV_per_atom": 4.3, "band_gap_eV": 0.0, "states_at_fermi_level_per_eV_per_atom": 0.52, "unenhanced_sommerfeld_coefficient_mJ_per_K2_per_mol_of_atoms": 1.22, "density_g_per_cm3": 3.78, "volume_Å3_per_atom": 22.07, "magnetic_order": "none", "dimensions_of_bonding": 3, "is_polar": false, "nearest_neighbours_Å": {"Al–Al": 2.67, "Y–Al": 2.95}, "neighbours": {"Y1": "9 Al at 2.95 to 3.27 Å", "Y2": "10 Al at 3.04 to 3.36 Å and 2 Y at 3.66 and 3.77 Å", "Al1": "4 Al (2 at 2.67, 1 at 2.87 and 1 at 3.15 Å) and 6 Y at 3.04 to 3.34 Å", "Al2": "5 Al at 2.68 to 3.15 Å and 5 Y (1 at 2.95 and 4 at 3.16 Å)", "Al3": "3 Al (1 at 2.68 and 2 at 2.69 Å) and 6 Y at 3.04 to 3.36 Å", "Al4": "4 Al at 2.67 to 2.90 Å and 6 Y at 3.04 to 3.27 Å"}, "lowest_mixture_of_other_formulas": [{"formula": "YAl2", "space_group": "Fd-3m", "share_of_atoms": 0.75, "formation_energy_eV_per_atom": -0.581, "structure_is_from": "the Materials Project"}, {"formula": "YAl", "space_group": "Pbcm", "share_of_atoms": 0.25, "formation_energy_eV_per_atom": -0.479, "structure_is_by_analogy": true}], "energy_above_that_mixture_meV_per_atom": 48}, "structure": {"cell": {"a": 11.582, "b": 9.901, "c": 6.16}, "sites": [["Y", "4c", 0.0712, 0.25, 0.1544], ["Y", "8d", 0.1466, 0.5081, 0.6101], ["Al", "4c", 0.0049, 0.25, 0.6388], ["Al", "4c", 0.2579, 0.25, 0.828], ["Al", "4c", 0.2986, 0.25, 0.4002], ["Al", "8d", 0.0906, 0.5554, 0.1211]], "relaxed_in": "r²SCAN", "before_relaxation": {"source": "a guess, made by putting other elements into a known structure and scaling its cell", "space_group": "Pnma", "cell": {"a": 11.509, "b": 9.732, "c": 6.142}, "sites": [["Y", "4c", 0.0753, 0.25, 0.1524], ["Y", "8d", 0.1484, 0.5103, 0.6108], ["Al", "4c", 0.0056, 0.25, 0.6311], ["Al", "4c", 0.253, 0.25, 0.8251], ["Al", "4c", 0.3014, 0.25, 0.4016], ["Al", "8d", 0.0896, 0.5533, 0.1264]]}}, "notes_on_the_results": {"notes": ["Another structure of this formula, one built by analogy with a form of Y₃In₅, in space group Cmcm, lies 8 meV per atom above the crystal.", "No lower state came from starting with parallel or opposed spins."]}, "run_times": {"relaxation_and_ground_state": ["The learned potential PET-MAD, first guess at the structure, which DFT may not use (32 atoms): 16 s on 4 vCPUs (AMD EPYC).", "r²SCAN single point, 14 runs: from 8 s (32 atoms, 54 k-points, light settings) to 51 s (64 atoms, 24 k-points, spin-polarised, light settings) on 16 vCPUs (Intel Xeon), summing to 6.7 min.", "r²SCAN relaxation (32 atoms, 60 k-points, 7 steps): 29 s on 16 vCPUs (Intel Xeon).", "r²SCAN single point with band energies (32 atoms, 72 k-points, bands at 87 k-points): 51 s on 16 vCPUs (Intel Xeon).", "Together these used 2.2 vCPU-hours."]}}